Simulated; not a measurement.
{"material": "R-3m Bi(01-12) on P6₂22 NbGe₂(10-10)", "family": "joints between two conductors", "design": {"substrate": "NbGe2", "film": "Bi", "fit": 1}, "method": "One abrupt interface between two stoichiometric slabs in vacuum, at 0 K, with the film strained to the substrate. Indices are on the axes of each space group's standard setting. Each crystal was relaxed beforehand in r²SCAN+rVV10 in VASP. The learned potential PET-MAD ranked its faces and endings, and with D3 chose the arrangement, and but for magnetic metals and some other magnets set the film's thinning and inner displacements and each slab's far face, which DFT holds as they are. r²SCAN+rVV10 in our DFT code (PAW, 480 eV, dipole correction) relaxed up to 6 Å on each side of the interface, and the same atoms of each slab alone, for up to three pairs of endings. The values are those of the pair with the highest work of separation less the cost of its two cuts, which is the potential's less what the bare slabs gain in DFT.", "check_against_measurements": {"summary": "The works were compared with published values for 30 pairs. The 6 pairs of solid elements, whose values rest on estimated surface energies, were 0.27 J/m² off (root mean square), but the 24 of a metal on a carbide, nitride or boride, mostly measured as liquid drops and then raised by 28% (the median by which the solid metals' calculated surface energies exceed their liquids' measured surface tensions), were 1.3 J/m² too high on average, and their differences hardly beat predicting none (1.15 against 1.26 J/m²). The work functions of 41 faces, nearly all of elements, were 0.31 eV off, and 0.11 eV too low on average. Works between other compounds, and the distance, are unchecked. About a fifth of the library was added after this comparison: most of its magnets, ordered alloys and semimetals, every crystal of over 24 atoms, and those with Pr, Nd or a noble gas.", "properties": {"work of separation": {"bar": "missed, with an error in a change of 1.18 J/m², against a bar of 0.45 and 1.44 for predicting no change", "least_change_taken_as_resolved": "1.45 J/m²"}, "contact potential": {"bar": "missed, with an error in a change of 0.41 eV, against a bar of 0.30 and 0.82 for predicting no change", "least_change_taken_as_resolved": "0.45 eV"}}}, "warnings": ["So thin a slab of Bi(01-12) tends to pair its four planes into two bilayers, and then lacks the bulk's interior.", "Nothing tests how far the two crystals would react in time, or whether this interface could be grown. Other faces, endings or oxygen contents can give very different values."], "caution": "Some of these results are doubtful; see the notes after them.", "substrate": {"formula": "NbGe2", "space_group": "P6_222", "lattice_lengths_A": [4.957, 4.957, 6.768], "face": "(10-10)", "cells_in_the_ending": 1, "outer_planes_before_relaxing": "Nb, Ge₂ at 0.7 Å, Ge at 1.4 Å, Nb₂ at 2.1 Å", "on_the_relaxed_bare_face": "each element's outermost atom lies at a depth of 0.0 Å for Nb and 0.2 Å for Ge", "bare_work_function_eV": 3.83}, "film": {"formula": "Bi", "space_group": "R-3m", "lattice_lengths_A": [4.524, 4.524, 12.052], "face": "(01-12)", "cells_in_the_ending": 1, "outer_planes_before_relaxing": "Bi₂, Bi₂ at 3.4 Å", "note": "The lattice lengths are the unstrained crystal's, and the bare levels the strained film's.", "bare_work_function_eV": 4.02}, "fit": "3 cells of Bi(01-12) on 2 of NbGe₂(10-10), with [01-1-1] along [1-210], in 67.1 Å² and 78 atoms; the film is strained by +3.5% and −0.2% in the plane and −0.5% along its normal", "values": {"work_of_separation_J_per_m2": 1.33, "shortest_distance_across_A": 2.78, "contact_potential_eV": 0.2}, "standard_errors": {"contact_potential_eV": 0.07}, "definitions": {"work_of_separation_J_per_m2": "The energy to part the interface into two relaxed slabs, with the film still strained.", "shortest_distance_across_A": "The shortest distance between an atom of the substrate and one of the film.", "contact_potential_eV": "The film's work function less the substrate's, on the bare faces that join.", "standard_errors": "Rough allowances for tied endings, a field in a slab, charge in r²SCAN's bands or a semimetal's gap on the k-mesh. They aren't statistical, and leave out the method's own error."}, "search": ["the learned potential PET-MAD, with D3's dispersion, relaxed 32 placings of 2 pairs of endings, and has a work of separation of 1.49 J/m² for this one", "NbGe₂ ends, before relaxing and in one cell of its face, in Nb, Ge₂ at 0.7 Å, Ge at 1.4 Å, Nb₂ at 2.1 Å", "Bi ends, before relaxing and in one cell of its face, in Bi₂, Bi₂ at 3.4 Å"], "other_endings": ["in the same DFT with NbGe₂ ending in Ge₂, Ge at 0.7 Å, Nb₂ at 1.4 Å, Ge at 2.2 Å, which ranks 0.46 J/m² behind: contact potential −0.55 eV and work of separation 0.87 J/m², with a bare work function of 4.58 eV for NbGe₂ and Bi–Ge nearest across (its joined cell's furthest atom, of Bi, moved 0.53 Å)"], "bonding": "shortest distance across 2.78 Å (Bi–Ge, the film's atom first); contacts within 1.17 times their covalent radii and 0.7 Å of both atoms' shortest: Bi–Ge 3.0 per nm² at 2.78–2.79 Å, Bi–Nb 8.9 per nm² at 2.89–3.30 Å", "structure": {"cell_A": [[4.957, 0.0, 0.0], [0.0, 13.537, 0.0], [0.0, 0.0, 38.4]], "symbols": "Ge Ge Ge Nb Nb Ge Ge Ge Nb Ge Ge Ge Nb Nb Ge Ge Ge Nb Ge Ge Ge Nb Nb Ge Ge Ge Nb Ge Ge Ge Nb Nb Ge Ge Ge Nb Ge Ge Ge Nb Nb Ge Ge Ge Nb Ge Ge Ge Nb Nb Ge Ge Ge Nb Bi Bi Bi Bi Bi Bi Bi Bi Bi Bi Bi Bi Bi Bi Bi Bi Bi Bi Bi Bi Bi Bi Bi Bi", "substrate_atoms": 54, "positions_from_the_learned_potential_A": [[1.03, 0.1, 7.35], [3.94, 4.42, 7.35], [2.49, 2.26, 7.99], [3.68, 0.01, 8.76], [1.28, 4.5, 8.76], [0.0, 2.26, 9.23], [3.74, 4.49, 10.13], [1.22, 0.02, 10.13], [2.48, 2.26, 10.91], [3.75, 13.54, 11.55], [1.21, 4.51, 11.55], [4.96, 2.26, 12.22], [1.24, 0.0, 13.01], [3.72, 4.51, 13.01], [2.48, 2.26, 13.75], [1.26, 4.52, 14.45], [3.68, 13.54, 14.44], [4.94, 2.26, 15.12], [1.25, 0.01, 15.84], [3.69, 4.49, 15.88], [2.45, 2.26, 16.55], [3.71, 0.0, 17.22], [1.21, 4.51, 17.26], [4.88, 2.24, 18.22], [3.56, 4.55, 18.76], [1.32, 13.5, 18.68], [2.39, 2.28, 19.35], [1.03, 6.87, 7.35], [3.94, 11.19, 7.35], [2.49, 9.03, 7.99], [3.68, 6.78, 8.76], [1.28, 11.27, 8.76], [0.0, 9.02, 9.23], [3.74, 11.26, 10.13], [1.22, 6.79, 10.13], [2.48, 9.02, 10.91], [3.75, 6.77, 11.55], [1.21, 11.28, 11.55], [4.96, 9.02, 12.22], [1.24, 6.77, 13.01], [3.72, 11.28, 13.01], [2.48, 9.02, 13.75], [1.27, 11.28, 14.44], [3.69, 6.76, 14.45], [0.01, 9.02, 15.12], [1.27, 6.78, 15.88], [3.71, 11.27, 15.83], [2.51, 9.02, 16.54], [3.75, 6.77, 17.26], [1.25, 11.28, 17.22], [0.07, 9.03, 18.21], [3.64, 11.31, 18.67], [1.39, 6.73, 18.75], [2.57, 8.99, 19.34], [1.51, 9.01, 31.05], [3.55, 11.27, 31.04], [3.92, 11.26, 27.99], [1.04, 9.01, 27.99], [1.5, 0.0, 24.75], [3.49, 11.26, 24.74], [3.67, 11.28, 21.5], [0.84, 9.07, 21.63], [1.51, 13.52, 31.05], [3.55, 2.24, 31.04], [3.92, 2.24, 27.99], [1.04, 13.52, 27.99], [1.48, 4.51, 24.36], [3.52, 2.27, 24.7], [4.12, 2.19, 21.63], [1.28, 13.51, 21.51], [1.51, 4.5, 31.05], [3.55, 6.76, 31.04], [3.92, 6.75, 27.99], [1.04, 4.5, 27.99], [1.47, 9.0, 24.71], [3.5, 6.76, 24.35], [3.67, 6.77, 21.15], [1.27, 4.49, 21.15]], "relaxed_positions_A": [[1.03, 0.1, 7.35], [3.94, 4.42, 7.35], [2.49, 2.26, 7.99], [3.68, 0.01, 8.76], [1.28, 4.5, 8.76], [0.0, 2.26, 9.23], [3.74, 4.49, 10.13], [1.22, 0.02, 10.13], [2.48, 2.26, 10.91], [3.75, 13.54, 11.55], [1.21, 4.51, 11.55], [4.96, 2.26, 12.22], [1.24, 0.0, 13.01], [3.72, 4.51, 13.01], [2.48, 2.26, 13.75], [1.26, 4.52, 14.47], [3.69, 13.53, 14.45], [4.94, 2.26, 15.15], [1.27, 0.02, 15.84], [3.67, 4.5, 15.9], [2.46, 2.26, 16.52], [3.74, 0.01, 17.23], [1.21, 4.48, 17.3], [4.87, 2.25, 18.19], [3.56, 4.57, 18.77], [1.4, 13.48, 18.67], [2.39, 2.29, 19.29], [1.03, 6.87, 7.35], [3.94, 11.19, 7.35], [2.49, 9.03, 7.99], [3.68, 6.78, 8.76], [1.28, 11.27, 8.76], [0.0, 9.02, 9.23], [3.74, 11.26, 10.13], [1.22, 6.79, 10.13], [2.48, 9.02, 10.91], [3.75, 6.77, 11.55], [1.21, 11.28, 11.55], [4.96, 9.02, 12.22], [1.24, 6.77, 13.01], [3.72, 11.28, 13.01], [2.48, 9.02, 13.75], [1.26, 11.28, 14.45], [3.7, 6.76, 14.47], [0.01, 9.02, 15.15], [1.28, 6.77, 15.9], [3.68, 11.26, 15.84], [2.49, 9.02, 16.52], [3.75, 6.8, 17.3], [1.22, 11.27, 17.23], [0.08, 9.03, 18.19], [3.56, 11.33, 18.66], [1.4, 6.71, 18.77], [2.57, 8.99, 19.29], [1.52, 9.02, 31.01], [3.55, 11.28, 30.99], [3.93, 11.27, 27.94], [1.04, 9.02, 27.95], [1.47, -0.03, 24.77], [3.52, 11.31, 24.76], [3.64, 11.24, 21.45], [0.84, 9.08, 21.61], [1.52, 13.53, 31.01], [3.55, 2.25, 30.99], [3.93, 2.25, 27.94], [1.04, 13.53, 27.95], [1.45, 4.51, 24.39], [3.47, 2.27, 24.68], [4.12, 2.19, 21.6], [1.32, 13.57, 21.45], [1.52, 4.51, 31.01], [3.55, 6.76, 30.99], [3.93, 6.76, 27.94], [1.04, 4.51, 27.95], [1.51, 9.0, 24.69], [3.53, 6.76, 24.37], [3.7, 6.75, 21.15], [1.26, 4.52, 21.16]], "largest_force_eV_per_A": 0.043}, "notes_on_the_results": {"warnings": ["Bi has few states at its Fermi level, which its faces, strain or doping can therefore move, and it's calculated without spin–orbit coupling. On this k-mesh its slab shows a gap of 0.14 eV, within which that level is unsure, and the standard errors allow half of it."]}, "run_times": ["structure search with the learned potential PET-MAD and D3 (78 atoms): 111 s on 16 vCPUs (AMD EPYC).", "r²SCAN+rVV10 relaxation of a slab in our DFT code, 5 runs (24 to 78 atoms): 23 to 208 s each on 16 vCPUs (AMD EPYC).", "r²SCAN+rVV10 single point of a slab in our DFT code, 2 runs (78 atoms): 204 to 260 s each on 60 vCPUs (Intel Xeon).", "r²SCAN+rVV10 single point of a slab in our DFT code, 3 runs (24 to 54 atoms): 52 to 91 s each on 16 vCPUs (AMD EPYC)."]}